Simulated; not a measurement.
{"formula": "La4Pd2In5", "space_group": "P2/m", "property": "relaxed structure and formation energy", "method": {"name": "r²SCAN", "program": "dft", "known_error": "On alloys and other crystals with few anions or none in our tests, it missed measured formation enthalpies by 0.05 eV per atom and volumes by 1.5% on average. Its competing phases and elements may have used any of our builds. Put on one zero, their energies agreed within 0.13 meV per atom in nine of ten, but about one magnetic run in fifty ended in another state."}, "notes": ["A learned potential took the relaxation's first steps, and DFT finished it. No distortion of lower symmetry was looked for, except any that an order of spins or orbitals brings, so the crystal may be unstable against one.", "The hull is built from a list of measured and predicted phases of these elements, in the same method. Most of those were relaxed by a learned potential and then loosely by DFT, which in a few left the potential's cell as it was.", "In our tests the cohesive energies of 22 transition metals missed by 0.4 eV per atom on average, and a compound carries its elements' errors in proportion.", "The states at the Fermi level are averaged over about 0.1 eV.", "A label such as La1 counts that element's sites, in the structure's order.", "The formation energy is relative to double hcp La, fcc Pd (ferromagnetic in r²SCAN, unlike the real metal; the moments lower that metal by about 10 meV per Pd atom) and tetragonal In.", "Our list of phases has no other structure of this formula, so none was compared."], "structure": {"cell": {"a": 7.924, "b": 3.813, "c": 10.051, "beta": 94.54}, "sites": [["La", "2m", 0.2599, 0, 0.5549], ["La", "2m", 0.3314, 0, 0.1378], ["Pd", "2n", 0.4312, 0.5, 0.3622], ["In", "1b", 0, 0.5, 0], ["In", "2n", 0.0499, 0.5, 0.307], ["In", "2n", 0.3086, 0.5, 0.842]], "relaxed_in": "r²SCAN", "before_relaxation": {"source": "a calculated one from the Alexandria database", "space_group": "P2/m", "cell": {"a": 7.947, "b": 3.837, "c": 10.052, "beta": 94.59}, "sites": [["La", "2m", 0.2639, 0, 0.5571], ["La", "2m", 0.327, 0, 0.139], ["Pd", "2n", 0.4302, 0.5, 0.3611], ["In", "1b", 0, 0.5, 0], ["In", "2n", 0.049, 0.5, 0.3118], ["In", "2n", 0.3135, 0.5, 0.8441]]}}, "values": {"formation_energy_eV_per_atom": -0.704, "energy_above_hull_meV_per_atom": 91, "cohesive_energy_eV_per_atom": 3.97, "band_gap_eV": 0.0, "states_at_fermi_level_per_eV_per_atom": 0.65, "unenhanced_sommerfeld_coefficient_mJ_per_K2_per_mol_of_atoms": 1.54, "density_g_per_cm3": 7.36, "volume_Å3_per_atom": 27.52, "magnetic_order": "none", "dimensions_of_bonding": 3, "is_polar": false, "nearest_neighbours_Å": {"Pd–Pd": 2.9, "La–Pd": 3.01, "In–In": 3.02, "Pd–In": 3.02}, "neighbours": {"La1": "4 Pd (2 at 3.11 and 2 at 3.16 Å), 6 In (2 at 3.45, 2 at 3.46 and 2 at 3.48 Å) and 2 La at 3.81 Å", "La2": "2 Pd at 3.01 Å (79° apart), 8 In at 3.42 to 3.52 Å and 3 La (2 at 3.81 and 1 at 4.00 Å)", "Pd": "1 Pd at 2.90 Å, 6 La (2 at 3.01, 2 at 3.11 and 2 at 3.16 Å) and 2 In at 3.02 and 3.03 Å", "In1": "4 In (2 at 3.02 and 2 at 3.08 Å) and 4 La at 3.45 Å", "In2": "1 Pd at 3.03 Å, 2 In at 3.08 and 3.10 Å and 6 La (2 at 3.46 and 4 at 3.48 Å)", "In3": "2 In at 3.02 and 3.10 Å, 1 Pd at 3.02 Å and 6 La (2 at 3.42, 2 at 3.45 and 2 at 3.52 Å)"}, "lowest_mixture_of_other_formulas": [{"formula": "LaPdIn", "space_group": "P-62m", "share_of_atoms": 0.491, "formation_energy_eV_per_atom": -0.886, "structure_is_from": "OQMD"}, {"formula": "La3In5", "space_group": "Cmcm", "share_of_atoms": 0.4, "formation_energy_eV_per_atom": -0.686, "structure_is_by_analogy": true}, {"formula": "La11Pd4In9", "space_group": "Cmmm", "share_of_atoms": 0.109, "formation_energy_eV_per_atom": -0.775, "structure_is_from": "OQMD"}], "energy_above_that_mixture_meV_per_atom": 91}, "notes_on_the_results": {"notes": ["No lower state came from starting with parallel or opposed spins."]}, "run_times": {"relaxation_and_ground_state": ["The learned potential PET-MAD, first guess at the structure, which DFT may not use (11 atoms): 11 s on 4 vCPUs (Intel Xeon).", "r²SCAN single point, 4 runs (11 atoms): from 13 s to 19 s (both of those: 120 k-points, light settings) on 4 vCPUs (AMD EPYC), summing to 70 s.", "r²SCAN single point, 9 runs: from 9 s (11 atoms, 120 k-points, spin-polarised, light settings) to 31 s (22 atoms, 60 k-points, spin-polarised, light settings) on 16 vCPUs (AMD EPYC), summing to 2.7 min.", "r²SCAN relaxation, 2 runs (11 atoms, 5 steps): 11 s (120 k-points) and 28 s (280 k-points) on 16 vCPUs (AMD EPYC).", "r²SCAN single point with band energies (11 atoms, 144 k-points, bands at 234 k-points): 22 s on 16 vCPUs (AMD EPYC).", "Together these used 65 vCPU-minutes."]}}